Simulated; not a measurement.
{"formula": "MgCoP2O7", "space_group": "P-1", "property": "band gap", "method": {"name": "HSE06, without phonons or spin–orbit coupling", "program": "dft", "known_error": "In our tests on 44 magnetic insulators of 3d metals, HSE06 missed the measured gap, mostly an edge of absorption, by 0.7 eV on average, and was usually too wide."}, "notes": ["Whether the gap is direct is judged in the zone of the magnetic cell, which is twice as large as the crystal's primitive cell and folds its bands.", "Excitations within a partly filled d shell can absorb light far below this gap.", "The remaining notes are on the crystal's structure and ground state.", "r²SCAN+U can choose the wrong magnetic order, or give one to a crystal that really has none."], "structure": {"cell": {"a": 5.444, "b": 6.373, "c": 7.322, "alpha": 82.21, "beta": 86.87, "gamma": 71.97}, "sites": [["Mg", "2i", 0.1681, 0.3426, 0.3503], ["Co", "2i", 0.2476, 0.8365, 0.8041], ["P", "2i", 0.2696, 0.8043, 0.3856], ["P", "2i", 0.3064, 0.3139, 0.9077], ["O", "2i", 0.1107, 0.0448, 0.3291], ["O", "2i", 0.107, 0.6483, 0.4292], ["O", "2i", 0.1421, 0.5463, 0.8286], ["O", "2i", 0.1895, 0.1334, 0.889], ["O", "2i", 0.391, 0.3114, 0.1043], ["O", "2i", 0.4267, 0.727, 0.2051], ["O", "2i", 0.4526, 0.7835, 0.5427]], "relaxed_in": "r²SCAN+U (U = 2.3 eV on Co)", "starting_structure": "a calculated one from the Alexandria database"}, "values": {"band_gap_eV": 4.94, "gap_type": "indirect, but nearly direct", "least_direct_gap_eV": 4.95, "sizes_of_the_largest_moments_within_atomic_spheres_μB": {"Co": 2.6}}, "ground_state": {"method": "r²SCAN+U", "program": "dft", "energy_above_hull_meV_per_atom": 1, "band_gap_eV": 3.76, "magnetic_order": "antiferromagnetic"}, "run_times": {"this_property": ["HSE06 single point with band energies (44 atoms, 12 k-points, bands at 8 k-points, spin-polarised): 92 s on 16 vCPUs (AMD EPYC)."]}}